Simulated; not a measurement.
{"film": "amorphous InGaZnO₄ (cooled at 270 K/ps)", "defect": "an oxygen vacancy", "method": "Plane-wave PAW DFT in VASP 6.6.1, with the potentials In_d, Ga_d_GW, Zn, O and H, at 450 eV, in a periodic amorphous cell of about 72 metal atoms, made self-consistent at the one k-point (¼, ¼, ¼). Each run begins with a rough one in PBEsol, which in a charged cell gives a BRMIX warning, as it starts from neutral atoms. Every run is a single point at a structure that r²SCAN relaxed in our DFT code, in a cell that a learned potential had quenched. A defect's structure is a minimum from a search about one site. It needn't be the lowest there, nor its charge the stable one. The cell has one defect for about 100 O, and a uniform background cancels any charge. Its O are matched to the perfect film's by the least movement, which also names any vacant site, and a distance from the defect is from the nearest of that site and its H. r²SCAN and LAK are meta-GGAs, and HSE06 is a screened hybrid. A quadrupole coupling, as NMR sees it, is C_Q = eQV_zz/h, where V_zz is the largest principal value in size of the electric field gradient at the nucleus, with the atoms at rest and no spin. η is that tensor's asymmetry, from 0 to 1, and near 1 the sign of C_Q means little. Q is 2.85783 for ²H, −25.58 for ¹⁷O, 772 for ¹¹⁵In, 107 for ⁷¹Ga and 122 for ⁶⁷Zn, in mb (Pyykkö, Mol. Phys. 116, 1328, 2018), the last good to 8%. The cores are frozen, so their polarisation is left out. The atoms described are any H, any hydroxyl's O, the nearest metal to any H on metal and, where electrons are trapped, the nearby metal or pair of metals whose spheres gain most s electrons in r²SCAN. Beside an H, those must also match the metals that hold the electrons in our DFT code. If that leaves no O or no metal, the most changed one is added, which is that within 4 Å whose 1s level the defect moves most, up or down. In, Ga and Zn count as bonded to O within 2.65, 2.35 and 2.5 Å, and to H within 2.45, 2.2 and 2.25, and H to O within 1.3.", "film's_making": "The film is modelled by 8 cubic, periodic and stoichiometric cells of 168 atoms, with no surface and no hydrogen of their own. A learned potential cooled each from a melt, at 270 K/ps from 1,900 to 700 K, at no pressure. r²SCAN relaxed the cells to zero pressure, though a cube keeps a shear stress of about 1 GPa, and aged them: it put a vacancy (neutral, and +2) or a proton at each O, or a hydride beside each metal atom, relaxed, undid that and relaxed again, and kept any form that was over 0.04 eV lower with no O–O or metal–metal bond. A wider search can still find lower ones. A sputtered or ALD film isn't made so, and its structure may differ.", "known_errors": "Against PySCF's r²SCAN with all electrons in 11 small molecules, the gradients at In, Ga and Zn were on average 10 to 12% too small with the usual potentials, and 2 to 4% with semicore ones, which free the next s and p shells. With either they were about 4% too small at O, and 3% too large at H. In four cells of amorphous InGaZnO₄, semicore potentials raised In's by 10%, Ga's by 9% and Zn's by 4%. No value here is corrected for that. In five defects' cells with the usual potentials, a cutoff of 600 eV or four k-points moved an element's in r²SCAN by under 1% on average. No larger cell was tried, and no second code has repeated a film.", "lab_check": "Against seven measured couplings of Zn, Ga and O in crystalline oxides and hydroxides, r²SCAN's median miss was 20%, which misses our bar of 15%, LAK's 20% and HSE06's 18%. r²SCAN's were 20 to 26% too small at three Ga, 43% at the one Zn, and up to 17% too large at three O. With semicore potentials, which we tried afterwards, its median miss was 18%. We found none at In or H, or in a film.", "series": "Quadrupole couplings: oxygen vacancies in amorphous InGaZnO₄ (cooled at 270 K/ps)", "cell": {"name": "cell 6, site 136", "atoms_with_no_defect": "In24 Ga24 Zn24 O96", "side_Å": 12.91, "film's_density_g/cm³": 5.75}, "charge": "+2", "metals_about_the_vacant_site_in_the_perfect_film": "InGa2", "atoms_within_4_Å_of_the_defect_or_described_below,_by_their_numbers_in_this_cell,_xyz_in_Å": "the vacant site: 0.00 0.00 0.00; Ga 40: -0.06 0.76 1.35; O 86: 1.08 1.29 -0.07; O 84: -1.67 -0.19 1.07; Ga 44: 0.63 0.74 -1.85; In 10: -1.70 -1.49 -0.64; O 116: -0.60 -0.64 -2.22; O 75: -0.18 -2.56 0.34; O 120: 0.43 -0.36 2.68; O 125: -0.55 2.13 -2.18; O 137: -0.35 2.31 2.24; In 5: 1.02 -2.32 2.19; O 117: 2.00 0.05 -2.74; O 114: -3.28 -0.05 -1.03; Zn 70: -1.88 -1.73 2.55; Ga 37: 2.64 2.45 -0.41; In 22: -2.52 1.48 -2.23; O 87: 2.94 -1.79 1.32; Zn 61: -3.54 0.56 0.95; Zn 67: 1.20 -3.69 -0.50", "about_this_form": ["The perfect film here is a lower form of the cell, to which the search for this defect led.", "The film doesn't go back once this defect is undone, so its changes include a lasting rearrangement."], "nuclei": [{"nucleus": "¹⁷O of atom 86", "is": "the most changed O within 4 Å", "neighbours_(and_how_many_O_each_metal_has)": "Ga at 1.89 Å (4 O), Ga at 1.91 Å (4 O), Ga at 1.98 Å (4 O)", "from_the_defect_Å": 1.68, "in_the_perfect_film": "Ga at 1.80 Å (4 O), Ga at 1.94 Å (4 O), In at 2.11 Å (5 O)", "moved_from_there_Å": 1.12, "in_the_perfect_film_in_r²SCAN": {"C_Q_MHz": 5.25, "η": 0.41}, "C_Q_MHz": {"r²SCAN": 6.28, "LAK": 5.87, "HSE06": 6.5}, "η": {"r²SCAN": 0.49, "LAK": 0.49, "HSE06": 0.48}}, {"nucleus": "⁷¹Ga of atom 44", "is": "the most changed metal within 4 Å", "neighbours": "O at 1.77, 1.85, 1.89 and 1.91 Å; nearest metal Ga at 2.98 Å", "from_the_defect_Å": 2.09, "in_the_perfect_film": "O at 1.78, 1.79, 1.88 and 1.94 Å; nearest metal Ga at 2.95 Å", "moved_from_there_Å": 0.62, "in_the_perfect_film_in_r²SCAN": {"C_Q_MHz": 25.2, "η": 0.94}, "C_Q_MHz": {"r²SCAN": -28.6, "LAK": -28.6, "HSE06": -29.9}, "η": {"r²SCAN": 0.67, "LAK": 0.67, "HSE06": 0.66}}], "other_atoms_within_4_Å": {"columns": "the atom (and its neighbours), its distance from the defect in Å, C_Q in MHz in the perfect film in r²SCAN, the same here in r²SCAN, LAK and HSE06, and η here in r²SCAN", "rows": ["Ga 40 (4 O) 1.55 19.3 -14.5 -14.4 -14.9 0.50", "O 84 (InGaZn2) 1.99 2.20 -3.04 -2.98 -3.05 0.48", "In 10 (5 O, was 6 O) 2.35 171 160 159 168 0.40", "O 116 (InGa2, was In2Ga) 2.38 4.60 4.11 3.72 4.35 0.66", "O 75 (In3Zn) 2.59 -2.12 -2.62 -2.36 -2.83 0.48", "O 120 (In2Ga) 2.73 3.61 3.60 3.34 3.78 0.40", "O 125 (InGa2) 3.10 4.97 5.63 5.19 5.90 0.60", "O 137 (In2Ga) 3.24 5.67 5.66 5.18 5.96 0.34", "In 5 (6 O) 3.35 214 177 176 185 0.06", "O 117 (Ga2) 3.40 -5.74 -4.79 -4.44 -5.04 0.86", "O 114 (In2GaZn) 3.44 -2.34 -3.18 -3.07 -3.28 0.66", "Zn 70 (4 O) 3.61 19.1 20.3 20.7 20.7 0.32", "Ga 37 (4 O) 3.62 16.8 17.5 17.6 18.3 0.75", "In 22 (4 O, was 5 O) 3.67 214 235 230 251 0.55", "O 87 (In2GaZn) 3.68 2.75 2.23 2.00 2.40 0.55", "Zn 61 (5 O, was 4 O) 3.70 39.8 26.0 26.5 26.4 0.50", "Zn 67 (4 O) 3.91 33.7 32.5 33.2 33.7 0.90"]}, "run_times": ["r²SCAN ground state, with core levels and field gradients, in VASP, 2 runs (167 to 168 atoms): 708 to 823 s each on 16 vCPUs (AMD EPYC).", "LAK ground state, with core levels and field gradients, in VASP (167 atoms): 802 s on 16 vCPUs (AMD EPYC).", "HSE06 ground state, with core levels and field gradients, in VASP (167 atoms): 3,367 s on 16 vCPUs (AMD EPYC)."]}